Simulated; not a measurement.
{"series": "on hydroxylated monoclinic HfO₂(-111), with 2.3 terminal OH and 2.3 bridging OH per nm²: H₂O replaces one NMe₂ of grafted Hf(NMe₂)₄", "what_changes": "the number of ligands lost to the surface before", "about": "These values are gathered from the members' own records, and the series may have further members that aren't given here. A pair of members is compared in the methods that have both. The methods disagree on it if two put it in opposite orders, each by more than any stated margin, and it's otherwise too close to tell if one is within that margin. Signs are counted likewise. A percentage is null where the mean size is within the margin. Agreement between methods doesn't show that they're right.", "quantities": [{"quantity": "the barrier from the lowest earlier minimum on the surface to the saddle, in eV", "methods_and_checks": ["Plane-wave PAW DFT on slabs in the DFT code, with no zero-point terms. A learned potential proposed the structures, r²SCAN+rVV10 converged them, and any other method is a single point on those. This sort of step missed our check against measurements. Against 4 measured apparent activation energies, of silanes with silica's OH and of water with Al–CH₃, with zero-point terms added, r²SCAN+rVV10 was off by 0.27 eV on average (31% of their mean size), and too low in 2. On the same structures the error was 0.26 eV (30%) in HSE06-D3(BJ), 0.28 eV (33%) in rev-vdW-DF2, 0.48 eV (56%) in RPBE. Of 5 differences over 0.3 eV between those cases, r²SCAN+rVV10 had the right sign in 3, and was off by 0.45 eV (55%) on average. One reference was measured in supercritical CO₂, and one is our slope through two measured rates. No barrier of a metal precursor, or on a nitride, was checked. As a rough test of energies, one molecule's ligand exchanges in r²SCAN+rVV10 released this share of a whole cycle's measured heat, which includes the film's condensation: 72% for Al₂O₃. RPBE has no dispersion term, so can put a state that dispersion binds, as it does a large adsorbed molecule, far too high. The methods' agreement is therefore also counted without it."], "members": [{"member": "1", "note": "Its own record lists a doubt. It counts from the gas bound at another site.", "r²SCAN+rVV10": 1.46, "HSE06-D3(BJ)": 1.45, "rev-vdW-DF2": 1.36, "RPBE": 1.24, "ωB97M-V": 1.54}, {"member": "2", "note": "Its own record lists a doubt. It counts from the gas bound at another site.", "r²SCAN+rVV10": 0.83, "HSE06-D3(BJ)": 0.85, "rev-vdW-DF2": 0.73, "RPBE": 0.54, "ωB97M-V": 0.94}], "agreement": {"margin": 0.03, "all methods but RPBE": {"on_each_member's_sign": {"agree": 2, "disagree": 0}, "on_each_pair's_order": {"agree": 1, "disagree": 0}}, "all methods": {"on_each_member's_sign": {"agree": 2, "disagree": 0}, "on_each_pair's_order": {"agree": 1, "disagree": 0}}, "HSE06-D3(BJ) against r²SCAN+rVV10": {"on_each_member's_sign": {"agree": 2, "disagree": 0}, "on_each_pair's_order": {"agree": 1, "disagree": 0}, "mean_difference": 0.005, "mean_absolute_difference_as_percent_of_the_mean_size": 1.3, "mean_absolute_difference_in_changes_between_members_as_percent_of_their_mean_size": 4.8}, "rev-vdW-DF2 against r²SCAN+rVV10": {"on_each_member's_sign": {"agree": 2, "disagree": 0}, "on_each_pair's_order": {"agree": 1, "disagree": 0}, "mean_difference": -0.1, "mean_absolute_difference_as_percent_of_the_mean_size": 8.7, "mean_absolute_difference_in_changes_between_members_as_percent_of_their_mean_size": 0.0}, "ωB97M-V against r²SCAN+rVV10": {"on_each_member's_sign": {"agree": 2, "disagree": 0}, "on_each_pair's_order": {"agree": 1, "disagree": 0}, "mean_difference": 0.095, "mean_absolute_difference_as_percent_of_the_mean_size": 8.3, "mean_absolute_difference_in_changes_between_members_as_percent_of_their_mean_size": 4.8}, "RPBE against r²SCAN+rVV10": {"on_each_member's_sign": {"agree": 2, "disagree": 0}, "on_each_pair's_order": {"agree": 1, "disagree": 0}, "mean_difference": -0.255, "mean_absolute_difference_as_percent_of_the_mean_size": 22.3, "mean_absolute_difference_in_changes_between_members_as_percent_of_their_mean_size": 11.1}}}, {"quantity": "the largest rise on the whole way from the reactants to the products, any desorption included, in eV", "methods_and_checks": ["Plane-wave PAW DFT on slabs in the DFT code, with no zero-point terms. A learned potential proposed the structures, r²SCAN+rVV10 converged them, and any other method is a single point on those. This sort of step missed our check against measurements. Against 4 measured apparent activation energies, of silanes with silica's OH and of water with Al–CH₃, with zero-point terms added, r²SCAN+rVV10 was off by 0.27 eV on average (31% of their mean size), and too low in 2. On the same structures the error was 0.26 eV (30%) in HSE06-D3(BJ), 0.28 eV (33%) in rev-vdW-DF2, 0.48 eV (56%) in RPBE. Of 5 differences over 0.3 eV between those cases, r²SCAN+rVV10 had the right sign in 3, and was off by 0.45 eV (55%) on average. One reference was measured in supercritical CO₂, and one is our slope through two measured rates. No barrier of a metal precursor, or on a nitride, was checked. As a rough test of energies, one molecule's ligand exchanges in r²SCAN+rVV10 released this share of a whole cycle's measured heat, which includes the film's condensation: 72% for Al₂O₃. RPBE has no dispersion term, so can put a state that dispersion binds, as it does a large adsorbed molecule, far too high. The methods' agreement is therefore also counted without it."], "members": [{"member": "1", "note": "Its own record lists a doubt. It counts from the gas bound at another site.", "r²SCAN+rVV10": 1.46, "HSE06-D3(BJ)": 1.45, "rev-vdW-DF2": 1.36, "RPBE": 1.24, "ωB97M-V": 1.54}, {"member": "2", "note": "Its own record lists a doubt.", "r²SCAN+rVV10": 1.25, "HSE06-D3(BJ)": 1.22, "rev-vdW-DF2": 1.1, "RPBE": 0.54, "ωB97M-V": 1.3}], "agreement": {"margin": 0.03, "all methods but RPBE": {"on_each_member's_sign": {"agree": 2, "disagree": 0}, "on_each_pair's_order": {"agree": 1, "disagree": 0}}, "all methods": {"on_each_member's_sign": {"agree": 2, "disagree": 0}, "on_each_pair's_order": {"agree": 1, "disagree": 0}}, "HSE06-D3(BJ) against r²SCAN+rVV10": {"on_each_member's_sign": {"agree": 2, "disagree": 0}, "on_each_pair's_order": {"agree": 1, "disagree": 0}, "mean_difference": -0.02, "mean_absolute_difference_as_percent_of_the_mean_size": 1.5, "mean_absolute_difference_in_changes_between_members_as_percent_of_their_mean_size": 9.5}, "rev-vdW-DF2 against r²SCAN+rVV10": {"on_each_member's_sign": {"agree": 2, "disagree": 0}, "on_each_pair's_order": {"agree": 1, "disagree": 0}, "mean_difference": -0.125, "mean_absolute_difference_as_percent_of_the_mean_size": 9.2, "mean_absolute_difference_in_changes_between_members_as_percent_of_their_mean_size": 23.8}, "ωB97M-V against r²SCAN+rVV10": {"on_each_member's_sign": {"agree": 2, "disagree": 0}, "on_each_pair's_order": {"agree": 1, "disagree": 0}, "mean_difference": 0.065, "mean_absolute_difference_as_percent_of_the_mean_size": 4.8, "mean_absolute_difference_in_changes_between_members_as_percent_of_their_mean_size": 14.3}, "RPBE against r²SCAN+rVV10": {"on_each_member's_sign": {"agree": 2, "disagree": 0}, "on_each_pair's_order": {"agree": 1, "disagree": 0}, "mean_difference": -0.465, "mean_absolute_difference_as_percent_of_the_mean_size": 34.3, "mean_absolute_difference_in_changes_between_members_as_percent_of_their_mean_size": 233.3}}}, {"quantity": "the saddle's energy from the gas, in eV", "methods_and_checks": ["Plane-wave PAW DFT on slabs in the DFT code, with no zero-point terms. A learned potential proposed the structures, r²SCAN+rVV10 converged them, and any other method is a single point on those. This sort of step missed our check against measurements. Against 4 measured apparent activation energies, of silanes with silica's OH and of water with Al–CH₃, with zero-point terms added, r²SCAN+rVV10 was off by 0.27 eV on average (31% of their mean size), and too low in 2. On the same structures the error was 0.26 eV (30%) in HSE06-D3(BJ), 0.28 eV (33%) in rev-vdW-DF2, 0.48 eV (56%) in RPBE. Of 5 differences over 0.3 eV between those cases, r²SCAN+rVV10 had the right sign in 3, and was off by 0.45 eV (55%) on average. One reference was measured in supercritical CO₂, and one is our slope through two measured rates. No barrier of a metal precursor, or on a nitride, was checked. As a rough test of energies, one molecule's ligand exchanges in r²SCAN+rVV10 released this share of a whole cycle's measured heat, which includes the film's condensation: 72% for Al₂O₃. RPBE has no dispersion term, so can put a state that dispersion binds, as it does a large adsorbed molecule, far too high. The methods' agreement is therefore also counted without it."], "members": [{"member": "1", "note": "Its own record lists a doubt.", "r²SCAN+rVV10": 0.1, "HSE06-D3(BJ)": 0.19, "rev-vdW-DF2": 0.18, "RPBE": 0.63, "ωB97M-V": 0.19}, {"member": "2", "note": "Its own record lists a doubt.", "r²SCAN+rVV10": -0.73, "HSE06-D3(BJ)": -0.58, "rev-vdW-DF2": -0.58, "RPBE": -0.07, "ωB97M-V": -0.6}], "agreement": {"margin": 0.03, "all methods but RPBE": {"on_each_member's_sign": {"agree": 2, "disagree": 0}, "on_each_pair's_order": {"agree": 1, "disagree": 0}}, "all methods": {"on_each_member's_sign": {"agree": 2, "disagree": 0}, "on_each_pair's_order": {"agree": 1, "disagree": 0}}, "HSE06-D3(BJ) against r²SCAN+rVV10": {"on_each_member's_sign": {"agree": 2, "disagree": 0}, "on_each_pair's_order": {"agree": 1, "disagree": 0}, "mean_difference": 0.12, "mean_absolute_difference_as_percent_of_the_mean_size": 28.9, "mean_absolute_difference_in_changes_between_members_as_percent_of_their_mean_size": 7.2}, "rev-vdW-DF2 against r²SCAN+rVV10": {"on_each_member's_sign": {"agree": 2, "disagree": 0}, "on_each_pair's_order": {"agree": 1, "disagree": 0}, "mean_difference": 0.115, "mean_absolute_difference_as_percent_of_the_mean_size": 27.7, "mean_absolute_difference_in_changes_between_members_as_percent_of_their_mean_size": 8.4}, "ωB97M-V against r²SCAN+rVV10": {"on_each_member's_sign": {"agree": 2, "disagree": 0}, "on_each_pair's_order": {"agree": 1, "disagree": 0}, "mean_difference": 0.11, "mean_absolute_difference_as_percent_of_the_mean_size": 26.5, "mean_absolute_difference_in_changes_between_members_as_percent_of_their_mean_size": 4.8}, "RPBE against r²SCAN+rVV10": {"on_each_member's_sign": {"agree": 2, "disagree": 0}, "on_each_pair's_order": {"agree": 1, "disagree": 0}, "mean_difference": 0.595, "mean_absolute_difference_as_percent_of_the_mean_size": 143.4, "mean_absolute_difference_in_changes_between_members_as_percent_of_their_mean_size": 15.7}}}, {"quantity": "the adsorption energy, in eV", "methods_and_checks": ["Plane-wave PAW DFT on slabs in the DFT code, with no zero-point terms. A learned potential proposed the structures, r²SCAN+rVV10 converged them, and any other method is a single point on those. This sort of step missed our check against measurements. Against 4 measured apparent activation energies, of silanes with silica's OH and of water with Al–CH₃, with zero-point terms added, r²SCAN+rVV10 was off by 0.27 eV on average (31% of their mean size), and too low in 2. On the same structures the error was 0.26 eV (30%) in HSE06-D3(BJ), 0.28 eV (33%) in rev-vdW-DF2, 0.48 eV (56%) in RPBE. Of 5 differences over 0.3 eV between those cases, r²SCAN+rVV10 had the right sign in 3, and was off by 0.45 eV (55%) on average. One reference was measured in supercritical CO₂, and one is our slope through two measured rates. No barrier of a metal precursor, or on a nitride, was checked. As a rough test of energies, one molecule's ligand exchanges in r²SCAN+rVV10 released this share of a whole cycle's measured heat, which includes the film's condensation: 72% for Al₂O₃. RPBE has no dispersion term, so can put a state that dispersion binds, as it does a large adsorbed molecule, far too high. The methods' agreement is therefore also counted without it."], "members": [{"member": "1", "note": "Its own record lists a doubt.", "r²SCAN+rVV10": -1.36, "HSE06-D3(BJ)": -1.26, "rev-vdW-DF2": -1.18, "RPBE": -0.61, "ωB97M-V": -1.34}, {"member": "2", "note": "Its own record lists a doubt.", "r²SCAN+rVV10": -1.55, "HSE06-D3(BJ)": -1.43, "rev-vdW-DF2": -1.31, "RPBE": -0.61, "ωB97M-V": -1.53}], "agreement": {"margin": 0.03, "all methods but RPBE": {"on_each_member's_sign": {"agree": 2, "disagree": 0}, "on_each_pair's_order": {"agree": 1, "disagree": 0}}, "all methods": {"on_each_member's_sign": {"agree": 2, "disagree": 0}, "on_each_pair's_order": {"agree": 0, "disagree": 0, "too_close_to_tell": 1}}, "HSE06-D3(BJ) against r²SCAN+rVV10": {"on_each_member's_sign": {"agree": 2, "disagree": 0}, "on_each_pair's_order": {"agree": 1, "disagree": 0}, "mean_difference": 0.11, "mean_absolute_difference_as_percent_of_the_mean_size": 7.6, "mean_absolute_difference_in_changes_between_members_as_percent_of_their_mean_size": 10.5}, "rev-vdW-DF2 against r²SCAN+rVV10": {"on_each_member's_sign": {"agree": 2, "disagree": 0}, "on_each_pair's_order": {"agree": 1, "disagree": 0}, "mean_difference": 0.21, "mean_absolute_difference_as_percent_of_the_mean_size": 14.4, "mean_absolute_difference_in_changes_between_members_as_percent_of_their_mean_size": 31.6}, "ωB97M-V against r²SCAN+rVV10": {"on_each_member's_sign": {"agree": 2, "disagree": 0}, "on_each_pair's_order": {"agree": 1, "disagree": 0}, "mean_difference": 0.02, "mean_absolute_difference_as_percent_of_the_mean_size": 1.4, "mean_absolute_difference_in_changes_between_members_as_percent_of_their_mean_size": 0.0}, "RPBE against r²SCAN+rVV10": {"on_each_member's_sign": {"agree": 2, "disagree": 0}, "on_each_pair's_order": {"agree": 0, "disagree": 0, "too_close_to_tell": 1}, "mean_difference": 0.845, "mean_absolute_difference_as_percent_of_the_mean_size": 58.1, "mean_absolute_difference_in_changes_between_members_as_percent_of_their_mean_size": 100.0}}}, {"quantity": "the reaction energy, in eV", "methods_and_checks": ["Plane-wave PAW DFT on slabs in the DFT code, with no zero-point terms. A learned potential proposed the structures, r²SCAN+rVV10 converged them, and any other method is a single point on those. This sort of step missed our check against measurements. Against 4 measured apparent activation energies, of silanes with silica's OH and of water with Al–CH₃, with zero-point terms added, r²SCAN+rVV10 was off by 0.27 eV on average (31% of their mean size), and too low in 2. On the same structures the error was 0.26 eV (30%) in HSE06-D3(BJ), 0.28 eV (33%) in rev-vdW-DF2, 0.48 eV (56%) in RPBE. Of 5 differences over 0.3 eV between those cases, r²SCAN+rVV10 had the right sign in 3, and was off by 0.45 eV (55%) on average. One reference was measured in supercritical CO₂, and one is our slope through two measured rates. No barrier of a metal precursor, or on a nitride, was checked. As a rough test of energies, one molecule's ligand exchanges in r²SCAN+rVV10 released this share of a whole cycle's measured heat, which includes the film's condensation: 72% for Al₂O₃. RPBE has no dispersion term, so can put a state that dispersion binds, as it does a large adsorbed molecule, far too high. The methods' agreement is therefore also counted without it."], "members": [{"member": "1", "note": "Its own record lists a doubt.", "r²SCAN+rVV10": -0.71, "HSE06-D3(BJ)": -0.63, "rev-vdW-DF2": -0.67, "RPBE": -0.91, "ωB97M-V": -0.69}, {"member": "2", "note": "Its own record lists a doubt.", "r²SCAN+rVV10": -0.48, "HSE06-D3(BJ)": -0.38, "rev-vdW-DF2": -0.46, "RPBE": -0.75, "ωB97M-V": -0.48}], "agreement": {"margin": 0.03, "all methods but RPBE": {"on_each_member's_sign": {"agree": 2, "disagree": 0}, "on_each_pair's_order": {"agree": 1, "disagree": 0}}, "all methods": {"on_each_member's_sign": {"agree": 2, "disagree": 0}, "on_each_pair's_order": {"agree": 1, "disagree": 0}}, "HSE06-D3(BJ) against r²SCAN+rVV10": {"on_each_member's_sign": {"agree": 2, "disagree": 0}, "on_each_pair's_order": {"agree": 1, "disagree": 0}, "mean_difference": 0.09, "mean_absolute_difference_as_percent_of_the_mean_size": 15.1, "mean_absolute_difference_in_changes_between_members_as_percent_of_their_mean_size": 8.7}, "rev-vdW-DF2 against r²SCAN+rVV10": {"on_each_member's_sign": {"agree": 2, "disagree": 0}, "on_each_pair's_order": {"agree": 1, "disagree": 0}, "mean_difference": 0.03, "mean_absolute_difference_as_percent_of_the_mean_size": 5.0, "mean_absolute_difference_in_changes_between_members_as_percent_of_their_mean_size": 8.7}, "ωB97M-V against r²SCAN+rVV10": {"on_each_member's_sign": {"agree": 2, "disagree": 0}, "on_each_pair's_order": {"agree": 1, "disagree": 0}, "mean_difference": 0.01, "mean_absolute_difference_as_percent_of_the_mean_size": 1.7, "mean_absolute_difference_in_changes_between_members_as_percent_of_their_mean_size": 8.7}, "RPBE against r²SCAN+rVV10": {"on_each_member's_sign": {"agree": 2, "disagree": 0}, "on_each_pair's_order": {"agree": 1, "disagree": 0}, "mean_difference": -0.235, "mean_absolute_difference_as_percent_of_the_mean_size": 39.5, "mean_absolute_difference_in_changes_between_members_as_percent_of_their_mean_size": 30.4}}}]}